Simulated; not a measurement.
{"formula": "Sr3AlSb3", "space_group": "Cmce", "property": "point defect", "of": {"defect": "Mg on Al's site"}, "method": {"name": "HSE06 supercell at one k-point, with the atoms held where r²SCAN+rVV10 left them after a search in PBEsol, and corrected for its size", "program": "VASP 6.6.1, with our DFT code for the band gap and the permittivities, and pydefect 0.10.1 for the correction", "known_error": "Only two deep acceptors' levels were checked, which were 0.06 and 0.13 eV deeper than measured."}, "notes": ["Charges from +1 to −1 were calculated, in a supercell of 56 atoms whose images lie 10.8 Å apart. There, at one k-point, VASP relaxed seven defect structures with PBEsol, and then, with r²SCAN+rVV10, the best at each charge that the defect held. A relaxation stops, often at its first step in the second functional, once it is predicted to gain under 4 meV more in the first or 8 meV in the second, and that gain is counted. One that runs out of steps may have up to 50 meV left. The size correction (after Kumagai and Oba) uses a static permittivity of 15.0 to 16.7 by axis.", "Only the nearest neighbours are listed, so longer bonds may be left out.", "A shallow level's depth isn't the hybrid's own, since the model takes its mass and permittivity from the study in r²SCAN.", "The remaining notes are on the crystal's structure and ground state.", "Without spin–orbit coupling, a narrow gap in r²SCAN+rVV10 of a compound of Sb, Te, Hg or Tl can be too wide as well as too narrow.", "With spin–orbit coupling a gap in r²SCAN+rVV10 is usually too narrow, so it needn't be nearer the real one than the gap without."], "caution": "The crystal's structure or ground state is in some doubt; see the notes after the results.", "values": {"host_band_gap_eV": 1.02, "stable_charges": [0, -1], "transition_levels": [{"charges": "0/-1", "above_valence_band_eV": 0.03, "below_conduction_band_eV": 1.0, "kind": "shallow acceptor"}]}, "structure": {"cell": {"a": 20.421, "b": 6.906, "c": 13.524}, "sites": [["Sr", "8f", 0, 0.1888, 0.1466], ["Sr", "16g", 0.1758, 0.1968, 0.8703], ["Al", "8d", 0.4138, 0, 0], ["Sb", "8f", 0, 0.2125, 0.3929], ["Sb", "16g", 0.1605, 0.2115, 0.6223]], "relaxed_in": "r²SCAN+rVV10", "starting_structure": "a calculated one from the Materials Project"}, "ground_state": {"method": "r²SCAN+rVV10", "program": "our DFT code", "energy_above_hull_meV_per_atom": 0, "magnetic_order": "none"}, "notes_on_the_results": {"notes": ["VASP then ran HSE06 on three of the defect's structures and on the perfect cell, with the atoms held. Those are the states that were stable in r²SCAN or might become so, and the hybrid hasn't tested any other charge. The valence-band top is the perfect cell's highest level, moved by r²SCAN's step from its k-point to the true top, and the gap of 1.0 eV is HSE06's by our DFT code. These values leave out spin–orbit coupling, which narrows the ground state's gap by 0.18 eV.", "As the Fermi level rises through the gap, the defect's charge goes from 0 to −1. (0/−1) is shallow: no deeper state of its hole was found, and a hydrogen-like model with a calculated band mass of 0.48 free-electron masses binds it by roughly 0.026 eV. No positive state was found to be stable in the gap.", "Counting from the valence-band top, the study from r²SCAN+rVV10's energies, in the same gap, has (0/−1) shallow, about 0.026 eV from its own band's edge by a hydrogen-like model.", "At a charge of −1, it has 4 Sb at 2.80 Å and 4 Sr at 3.26 to 3.39 Å, where Al had 4 Sb at 2.68 to 2.71 Å and 4 Sr at 3.29 to 3.41 Å.", "In HSE06 some of the charge is in a band at a charge of +1, so that state is left out.", "The remaining notes are on the crystal's structure and ground state.", "The ground state's band edges weren't searched for again with spin–orbit coupling, so its gap with that may be too wide."]}, "run_times": {"this_property": ["Our DFT code, r²SCAN single point (28 atoms, 12 k-points): 20 s on 4 vCPUs (Intel Xeon).", "Our DFT code, r²SCAN single point (28 atoms, 48 k-points): 72 s on 16 vCPUs (Intel Xeon).", "Our DFT code, r²SCAN single point with band energies, 3 runs (28 atoms): from 20 s (45 k-points, bands at 4 k-points) to 64 s (45 k-points, bands at 49 k-points) on 16 vCPUs (Intel Xeon), summing to 1.9 min.", "Our DFT code, HSE06 single point (28 atoms, 6 k-points): 78 s on 32 vCPUs (Intel Xeon).", "Our DFT code, r²SCAN DFPT Γ-point phonons, permittivity and Born charges with their ground state (28 atoms, 45 k-points, 128-point k-mesh for the field's response in a reduced basis): 33 min on 32 vCPUs (Intel Xeon).", "pydefect, finite-size charge corrections, 11 runs: 2 to 3 s each on 4 vCPUs (AMD EPYC), summing to 26 s.", "Its runs, timed or not, include those on the perfect crystal, and the semilocal search for the defect's structures."]}}